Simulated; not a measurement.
{"formula": "Na2NiCrF7", "space_group": "Imma", "property": "effective masses", "method": {"name": "r²SCAN+U without spin–orbit coupling or phonons, as the bare bands' conductivity masses, averaged over each edge's carriers at 300 K", "program": "The DFT code and BoltzTraP2 26.3.1"}, "notes": ["A carrier's mass is the harmonic mean over directions.", "The distance to the next band is the least at one k-point, among the states within 0.1 eV of the edge.", "A density-of-states mass is that of one band with both spins which would hold as many carriers.", "The moments are held in their order, which a real crystal may have lost at 300 K. Another order, even of nearly the same energy, can halve or double a heavy mass.", "These masses can depend strongly on the U, and with the same U two codes differed by a quarter in one of our tests. Real carriers in such a crystal may hop as small polarons, which are left out.", "Coordinates of k are in the reciprocal axes of the conventional cell.", "The remaining notes are on the crystal's structure and ground state.", "In our tests on five chlorides and bromides, the gap in r²SCAN with a U was up to 1.5 eV too narrow. We have tested no fluoride, whose gap may be several eV too narrow.", "r²SCAN+U can choose the wrong magnetic order, or give one to a crystal that really has none."], "caution": "Some of these results are doubtful; see the notes after them.", "values": {"electron_mass_mₑ": 7.4, "electron_masses_by_direction_mₑ": {"along b": 5.5, "along a": 7.7, "along c": 10}, "electron_density_of_states_mass_mₑ": 5.6, "effective_density_of_conduction_states_at_300_K_per_cm3": 3.3e+20, "conduction_bottom_at": "Γ", "distance_to_the_next_conduction_band_of_its_spin_eV": 0.0, "distance_to_the_conduction_bottom_of_the_other_spin_eV": 0.91, "hole_mass_mₑ": 25, "hole_masses_by_direction_mₑ": {"along b": 18, "along a": 30, "along c": 32}, "hole_density_of_states_mass_mₑ": 20, "effective_density_of_valence_states_at_300_K_per_cm3": 2.2e+21, "valence_top_at": "zone-boundary point k = (0.5, 0, 0.5)", "distance_to_the_next_valence_band_of_its_spin_eV": 0.0, "distance_to_the_valence_top_of_the_other_spin_eV": 0.13}, "structure": {"cell": {"a": 7.161, "b": 10.209, "c": 7.404}, "sites": [["Na", "4a", 0, 0, 0], ["Na", "4c", 0.25, 0.25, 0.25], ["Ni", "4d", 0.25, 0.25, 0.75], ["Cr", "4b", 0, 0, 0.5], ["F", "4e", 0, 0.25, 0.8576], ["F", "8h", 0, 0.0899, 0.2708], ["F", "16j", 0.1989, 0.1156, 0.5615]], "relaxed_in": "r²SCAN+U (U = 2.4 eV on Ni and 1 eV on Cr)", "starting_structure": "a measured one from the Crystallography Open Database"}, "ground_state": {"method": "r²SCAN+U", "program": "dft", "energy_above_hull_meV_per_atom": 2, "magnetic_order": "ferrimagnetic", "kind_of_order_is_decided_in_this_method": false}, "notes_on_the_results": {"notes": ["HSE06 puts the valence top at Γ, so the holes' masses may differ from these.", "The remaining notes are on the crystal's structure and ground state.", "The magnetic order is undecided, since the lowest states are too close to rank with confidence."], "on_the_method": {"known_error": "We have no test on magnets or on bands as narrow as its electrons' and holes', whose masses depend strongly on the functional and the U, and whose real carriers often hop as small polarons."}}, "run_times": {"this_property": ["r²SCAN+U single point with band energies, 5 runs (22 atoms, 192 k-points, spin-polarised): from 27 s (bands at 38 k-points) to 94 s (bands at 320 k-points) on 16 vCPUs (AMD EPYC), summing to 4.5 min.", "BoltzTraP2, band interpolation and Boltzmann transport (22 atoms, 12 bands, 407 irreducible k-points): 7 s on 4 vCPUs (AMD EPYC).", "Together these used 72 vCPU-minutes."]}}